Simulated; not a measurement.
{"series": "Ions by the loss of Me from SiMe(NMe2)ₙ, in the gas", "what_changes": "the number of NMe2 ligands, n", "about": "These values are gathered from the members' own records, and the series may have further members that aren't given here. A pair of members is compared in the methods that have both. The methods disagree on it if two put it in opposite orders, each by more than any stated margin, and it's otherwise too close to tell if one is within that margin. Signs are counted likewise. A percentage is null where the mean size is within the margin. Agreement between methods doesn't show that they're right.", "quantities": [{"quantity": "the threshold at 0 K of dissociative attachment, with the electron on what is lost, in eV", "methods_and_checks": ["A threshold is the least energy that an electron has to bring for the parts at rest, with no barrier or resonance calculated, and a negative one means that the step gives out energy. Single points in PySCF, in a triple-zeta basis with diffuse functions (quadruple zeta for CCSD(T)), on ωB97X-D3(BJ) structures, with a shared spin–orbit shift and, unless the value is vertical, zero-point energy. A member may never have been made. Each ion has the lowest form that any start reached. Other isomers weren't searched for, and may lie lower. Thresholds of attachment aren't checked against measurements."], "members": [{"member": "e⁻ + SiMe → Si + CH3⁻", "ωB97M-V": 2.98, "PBE0-D3(BJ)": 3.04, "r²SCAN-D4": 2.95, "B2GP-PLYP-D3(BJ)": 2.94, "CCSD(T)": 2.88}, {"member": "e⁻ + SiMe(NMe2)2 → Si(NMe2)2 + CH3⁻", "ωB97M-V": 1.59, "PBE0-D3(BJ)": 1.94, "r²SCAN-D4": 1.93, "B2GP-PLYP-D3(BJ)": 1.76, "CCSD(T)": 1.64}, {"member": "e⁻ + SiMe(NMe2)3 → Si(NMe2)3 + CH3⁻", "ωB97M-V": 3.99, "PBE0-D3(BJ)": 3.85, "r²SCAN-D4": 3.69, "B2GP-PLYP-D3(BJ)": 3.9}], "agreement": {"margin": 0.05, "all methods": {"on_each_member's_sign": {"agree": 3, "disagree": 0}, "on_each_pair's_order": {"agree": 3, "disagree": 0}}, "PBE0-D3(BJ) against ωB97M-V": {"on_each_member's_sign": {"agree": 3, "disagree": 0}, "on_each_pair's_order": {"agree": 3, "disagree": 0}, "mean_difference": 0.09, "mean_absolute_difference_as_percent_of_the_mean_size": 6.4, "mean_absolute_difference_in_changes_between_members_as_percent_of_their_mean_size": 20.4}, "r²SCAN-D4 against ωB97M-V": {"on_each_member's_sign": {"agree": 3, "disagree": 0}, "on_each_pair's_order": {"agree": 3, "disagree": 0}, "mean_difference": 0.00333, "mean_absolute_difference_as_percent_of_the_mean_size": 7.8, "mean_absolute_difference_in_changes_between_members_as_percent_of_their_mean_size": 26.7}, "B2GP-PLYP-D3(BJ) against ωB97M-V": {"on_each_member's_sign": {"agree": 3, "disagree": 0}, "on_each_pair's_order": {"agree": 3, "disagree": 0}, "mean_difference": 0.0133, "mean_absolute_difference_as_percent_of_the_mean_size": 3.5, "mean_absolute_difference_in_changes_between_members_as_percent_of_their_mean_size": 10.8}, "CCSD(T) against ωB97M-V": {"on_each_member's_sign": {"agree": 2, "disagree": 0}, "on_each_pair's_order": {"agree": 1, "disagree": 0}, "mean_difference": -0.025, "mean_absolute_difference_as_percent_of_the_mean_size": 3.3, "mean_absolute_difference_in_changes_between_members_as_percent_of_their_mean_size": 10.8}}}, {"quantity": "the threshold at 0 K of dissociative ionisation, in eV", "methods_and_checks": ["A threshold is the least energy that an electron has to bring for the parts at rest, with no barrier or resonance calculated, and a negative one means that the step gives out energy. Single points in PySCF, in a triple-zeta basis with diffuse functions (quadruple zeta for CCSD(T)), on ωB97X-D3(BJ) structures, with a shared spin–orbit shift and, unless the value is vertical, zero-point energy. A member may never have been made. Each ion has the lowest form that any start reached. Other isomers weren't searched for, and may lie lower. The check that follows covers only the members that are marked as within it. On 16 measured thresholds of dissociative ionisation (of halomethanes, three hydrides and three carbonyls), ωB97M-V is off by a mean of 0.25 eV (2.1%), which passes the limit of 3% that was set beforehand, as do its trends."], "members": [{"member": "e⁻ + SiMe → Si⁺ + CH3 + 2 e⁻", "ωB97M-V": 10.92, "PBE0-D3(BJ)": 11.16, "r²SCAN-D4": 11.12, "B2GP-PLYP-D3(BJ)": 10.89, "CCSD(T)": 11.04}, {"member": "e⁻ + SiMe(NMe2)2 → Si(NMe2)2⁺ + CH3 + 2 e⁻", "ωB97M-V": 9.2, "PBE0-D3(BJ)": 9.2, "r²SCAN-D4": 9.03, "B2GP-PLYP-D3(BJ)": 9.09, "CCSD(T)": 9.22}, {"member": "e⁻ + SiMe(NMe2)3 → Si(NMe2)3⁺ + CH3 + 2 e⁻", "ωB97M-V": 8.82, "PBE0-D3(BJ)": 8.76, "r²SCAN-D4": 8.58, "B2GP-PLYP-D3(BJ)": 8.66}], "agreement": {"margin": 0.05, "all methods": {"on_each_member's_sign": {"agree": 3, "disagree": 0}, "on_each_pair's_order": {"agree": 3, "disagree": 0}}, "PBE0-D3(BJ) against ωB97M-V": {"on_each_member's_sign": {"agree": 3, "disagree": 0}, "on_each_pair's_order": {"agree": 3, "disagree": 0}, "mean_difference": 0.06, "mean_absolute_difference_as_percent_of_the_mean_size": 1.0, "mean_absolute_difference_in_changes_between_members_as_percent_of_their_mean_size": 14.3}, "r²SCAN-D4 against ωB97M-V": {"on_each_member's_sign": {"agree": 3, "disagree": 0}, "on_each_pair's_order": {"agree": 3, "disagree": 0}, "mean_difference": -0.07, "mean_absolute_difference_as_percent_of_the_mean_size": 2.1, "mean_absolute_difference_in_changes_between_members_as_percent_of_their_mean_size": 21.0}, "B2GP-PLYP-D3(BJ) against ωB97M-V": {"on_each_member's_sign": {"agree": 3, "disagree": 0}, "on_each_pair's_order": {"agree": 3, "disagree": 0}, "mean_difference": -0.1, "mean_absolute_difference_as_percent_of_the_mean_size": 1.0, "mean_absolute_difference_in_changes_between_members_as_percent_of_their_mean_size": 6.2}, "CCSD(T) against ωB97M-V": {"on_each_member's_sign": {"agree": 2, "disagree": 0}, "on_each_pair's_order": {"agree": 1, "disagree": 0}, "mean_difference": 0.07, "mean_absolute_difference_as_percent_of_the_mean_size": 0.7, "mean_absolute_difference_in_changes_between_members_as_percent_of_their_mean_size": 5.8}}}, {"quantity": "the threshold at 0 K of dissociative attachment, with the electron on what remains, in eV", "methods_and_checks": ["A threshold is the least energy that an electron has to bring for the parts at rest, with no barrier or resonance calculated, and a negative one means that the step gives out energy. Single points in PySCF, in a triple-zeta basis with diffuse functions (quadruple zeta for CCSD(T)), on ωB97X-D3(BJ) structures, with a shared spin–orbit shift and, unless the value is vertical, zero-point energy. A member may never have been made. Each ion has the lowest form that any start reached. Other isomers weren't searched for, and may lie lower. Thresholds of attachment aren't checked against measurements."], "members": [{"member": "e⁻ + SiMe → Si⁻ + CH3", "ωB97M-V": 1.75, "PBE0-D3(BJ)": 1.52, "r²SCAN-D4": 1.3, "B2GP-PLYP-D3(BJ)": 1.64, "CCSD(T)": 1.52}, {"member": "e⁻ + SiMe(NMe2)3 → Si(NMe2)3⁻ + CH3", "ωB97M-V": 2.91, "PBE0-D3(BJ)": 2.88, "r²SCAN-D4": 2.69, "B2GP-PLYP-D3(BJ)": 2.93}], "agreement": {"margin": 0.05, "all methods": {"on_each_member's_sign": {"agree": 2, "disagree": 0}, "on_each_pair's_order": {"agree": 1, "disagree": 0}}, "PBE0-D3(BJ) against ωB97M-V": {"on_each_member's_sign": {"agree": 2, "disagree": 0}, "on_each_pair's_order": {"agree": 1, "disagree": 0}, "mean_difference": -0.13, "mean_absolute_difference_as_percent_of_the_mean_size": 5.6, "mean_absolute_difference_in_changes_between_members_as_percent_of_their_mean_size": 17.2}, "r²SCAN-D4 against ωB97M-V": {"on_each_member's_sign": {"agree": 2, "disagree": 0}, "on_each_pair's_order": {"agree": 1, "disagree": 0}, "mean_difference": -0.335, "mean_absolute_difference_as_percent_of_the_mean_size": 14.4, "mean_absolute_difference_in_changes_between_members_as_percent_of_their_mean_size": 19.8}, "B2GP-PLYP-D3(BJ) against ωB97M-V": {"on_each_member's_sign": {"agree": 2, "disagree": 0}, "on_each_pair's_order": {"agree": 1, "disagree": 0}, "mean_difference": -0.045, "mean_absolute_difference_as_percent_of_the_mean_size": 2.8, "mean_absolute_difference_in_changes_between_members_as_percent_of_their_mean_size": 11.2}}}]}